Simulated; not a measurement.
{"formula": "Sr3SiO", "space_group": "Pnma", "property": "barrier to an ion's migration", "of": {"ion": "Sr", "charge": 2, "mechanism": "interstitial", "path": "the easiest"}, "method": {"name": "HSE06 in a supercell, on paths from nudged elastic bands in the learned potential PET-MAD", "program": "The DFT code, with UPET 0.3.1 and ASE 3.30 for the paths", "known_error": "In our tests on 21 barriers of charged defects in insulators, nearly all of them vacancies, HSE06 missed the measured one by 0.16 eV on average and was too low in 17, where r²SCAN missed by 0.13 eV."}, "notes": ["The barrier is the least energy, above the lowest form of one isolated interstitial, at which the hops that were found join into an endless path. The energy to make the interstitial, its binding to other defects, and zero-point motion are left out.", "The potential's own values and the hops' lengths come from structures that the learned potential PET-MAD relaxed and DFT didn't. The potential was trained on r²SCAN, and has no notion of charge.", "HSE06 samples the supercell's whole zone with a mesh of 4 k-points.", "An element's sites are numbered in the order in which the structure lists them.", "Fixed settings of the search for hops, unless a run says otherwise: BFGS relaxes the defect's forms to 0.015 eV/Å or for 150 steps, whichever comes first. A band starts with 5 to 9 images between its ends, and has springs of 1 eV/Å² and the improved tangent. FIRE moves it to 0.3 eV/Å or for 25 steps, and then, with its top image climbing and looser limits for the others, to 0.04 eV/Å or for 80 steps. A band that passes a resting place is split there. A top image that hasn't settled is then moved on its own, by BFGS. A hop is given up if its ends relax to other places, if over 0.12 eV/Å is left on its top image, or if an atom jumps over 2.2 Å between images. In a larger cell BFGS relaxes each form and saddle to 0.01 eV/Å or for 110 steps, with a saddle kept from moving along its band. Any band still running 120 minutes into the search is stopped, and so is any relaxation at 180 minutes.", "Fixed settings of DFT's correction of a hop: it takes up to 10 quasi-Newton steps, which start from the potential's force constants and move no atom over 0.2 Å. They end once the next is predicted to change the energy by under 0.02 eV, or 0.06 after the last that is allowed, and that change is added. A saddle whose first forces reach 0.15 eV/Å (rms) is also tested by a step off it, if any step is left. HSE06 takes its own such steps after the semilocal functional's, from that one's geometry and force constants wherever it has settled the cell."], "caution": "Some of these results are doubtful; see the notes after them.", "values": {"barrier_eV": 0.17, "path_crosses_the_crystal": "along c", "hops_calculated_in_DFT": [{"between": "form D and form C", "atoms_move_by_Å": [1.91, 1.08], "saddle_above_the_lowest_form_eV": 0.16}, {"between": "form D and form C", "atoms_move_by_Å": [2.85, 1.67], "saddle_above_the_lowest_form_eV": 0.17}, {"between": "form D and form C", "atoms_move_by_Å": [2.52, 1.79, 1.08], "saddle_above_the_lowest_form_eV": 0.18}, {"between": "form D and form D", "atoms_move_by_Å": [1.67, 1.59, 1.08], "saddle_above_the_lowest_form_eV": 0.22}, {"between": "form A and form C", "atoms_move_by_Å": [1.66, 1.49], "saddle_above_the_lowest_form_eV": 0.23}, {"between": "form A and form D", "atoms_move_by_Å": [2.81, 1.67, 1.13], "saddle_above_the_lowest_form_eV": 0.27}, {"between": "form A and form C", "atoms_move_by_Å": [2.5, 1.79, 1.13], "saddle_above_the_lowest_form_eV": 0.27}, {"between": "form B and form C", "atoms_move_by_Å": [1.59, 1.55], "saddle_above_the_lowest_form_eV": 0.3}], "energy_above_the_lowest_form_eV": {"form A": 0.0, "form D": 0.04, "form B": 0.05, "form C": 0.06}, "neighbours_of_the_ion_that_moves_farthest": {"at_the_limiting_saddle": "1 O at 2.45 Å and 1 Si at 2.78 Å", "nearest_other_atom_there": "Sr at 2.87 Å", "nearest_O_there_had_they_not_moved": "2.35 Å"}, "by_the_learned_potential_alone": {"barrier_without_size_correction_eV": 0.23, "energies_along_the_limiting_hop_without_size_correction_eV": [0.1, 0.17, 0.18, 0.23, 0.22, 0.22, 0.08], "limiting_hop_bows_by_Å": 0.7}}, "structure": {"cell": {"a": 7.099, "b": 10.044, "c": 7.103}, "sites": [["Sr", "4c", 0.0069, 0.25, 0.0559], ["Sr", "8d", 0.2235, 0.0289, 0.7233], ["Si", "4c", 0.4811, 0.25, -0.004], ["O", "4a", 0, 0, 0]], "relaxed_in": "r²SCAN+rVV10", "starting_structure": "a measured one from the Crystallography Open Database"}, "ground_state": {"method": "r²SCAN+rVV10", "program": "dft", "energy_above_hull_meV_per_atom": 0, "magnetic_order": "none"}, "notes_on_the_results": {"notes": ["The supercell has 80 atoms and repeats every 14.2 Å, with the crystal's lattice held. The interstitial is made by adding Sr²⁺, against a uniform background charge, so no polaron goes with it. The lattice is r²SCAN+rVV10's, and HSE06's own could give another barrier. Nothing is added to HSE06 for the dispersion forces that the ground state's method has. The potential has no notion of charge, so its own energies may be those of another charge.", "As the potential relaxes it in this supercell, without DFT, the interstitial can rest in several forms. Form A is a pair of Sr atoms 2.79 Å apart, in place of one on a site of Sr1. Form B, which is 0.04 eV higher, is a pair of Sr atoms 2.79 Å apart, in place of one on a site of Sr1. Form C, which is 0.08 eV higher, is at (0.23, 0.14, 0.27), with 2 O at 2.60 Å and 2 Si at 2.91 to 2.98 Å. Form D, which is 0.10 eV higher, is a pair of Sr atoms 2.73 Å apart, in place of one on a site of Sr2.", "The barrier isn't corrected for the strain between the defect and its periodic copies, which is often worth 0.1 eV. The potential's correction, from a cell of 320 atoms (20.1 Å), wasn't applied, since its energies, on structures that it relaxed and DFT didn't, shift there against each other by up to 0.18 eV, which is more than strain would explain, so the cell's size may matter more than usual.", "For comparison, r²SCAN+rVV10 by the DFT code puts the limiting saddle 0.21 eV above the same form of the interstitial, in the same supercell, where HSE06 has 0.17.", "On the interstitial and the saddle as r²SCAN+rVV10 had relaxed them, HSE06 found forces of 0.03 and 0.03 eV/Å (rms), so small that the gain from relaxing was only estimated.", "In the supercell the potential has 0.20 eV for the saddle that limits its own easiest path, and on the same structures, with no atom moved, a second potential, PET-OMat, has 0.14 eV.", "The search follows a limited number of forms and hops, and can miss a lower path. Of 28 candidate hops, 17 were followed to a saddle, and 5 of those proved to be several hops in a row.", "The remaining notes are on the crystal's structure and ground state.", "In r²SCAN+rVV10, a gap as narrow as this crystal's is often half the real one, or less."]}, "run_times": {"this_property": ["HSE06 single point (20 atoms, 18 k-points): 58 s on 16 vCPUs (AMD EPYC).", "HSE06 single point, 12 runs (81 atoms, 4 k-points, charged cell): 15 to 21 min each on 32 vCPUs (AMD EPYC), summing to 3.6 h.", "r²SCAN+rVV10 single point (20 atoms, 18 k-points): 25 s on 4 vCPUs (Intel Xeon).", "r²SCAN+rVV10 single point, 24 runs (81 atoms, 4 k-points, charged cell): 64 s to 3.4 min each on 16 vCPUs, summing to 38 min.", "The learned potential PET-MAD, relaxations and nudged elastic bands for an interstitial's hops (81 atoms, at least 17 paths, minima and saddles relaxed again with 321 atoms): 26 min on 16 vCPUs (AMD EPYC).", "The learned potential PET-MAD, finite-difference Hessian to precondition DFT's steps, 12 runs (81 atoms): 56 to 73 s each on 4 vCPUs (Intel Xeon), summing to 13 min.", "Together these used 135 vCPU-hours."]}}